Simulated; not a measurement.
{"formula": "PrNi12B6", "space_group": "Cmc2_1", "property": "plasma frequency and Fermi velocity", "method": {"name": "r²SCAN", "program": "Our DFT code and BoltzTraP2 26.3.1", "known_error": "In our tests on 28 metals, its plasma frequencies missed the measured ones by 13% in the median and were mostly too high, most of all in the magnets Fe and FeSn, at 1.7 and 2.6 times the measured."}, "notes": ["BoltzTraP2 interpolated the bands from 276 irreducible k-points. The sums over the Fermi surface are at 300 K, without spin–orbit coupling. The plasma frequency is Drude's, unscreened. All electrons are taken to have one mean free path λ, which isn't calculated. Correlations that make electrons heavier are left out.", "The remaining notes are on the crystal's structure and ground state.", "Pr is calculated as trivalent, with its 4f electrons held in the core, so their moment and levels are left out. Its PAW file is pslibrary's, regenerated with an added f projector that was set by agreement with VASP."], "values": {"plasma_frequency_eV": 2.37, "rms_fermi_velocity_1e5_m_per_s": 2.16, "resistivity_times_mean_free_path_1e-16_ohm_m2": 21.0, "lowest_plasma_frequency_eV": 1.51, "highest_plasma_frequency_eV": 3.06, "resistivity_times_mean_free_path_along_best_axis_1e-16_ohm_m2": 14.2, "resistivity_times_mean_free_path_along_worst_axis_1e-16_ohm_m2": 43.4}, "structure": {"cell": {"a": 9.519, "b": 7.34, "c": 10.978}, "sites": [["Pr", "4a", 0, 0.1672, -0.0007], ["Ni", "4a", 0, 0.224, 0.3984], ["Ni", "4a", 0, 0.4294, 0.583], ["Ni", "8b", 0.1325, 0.3427, 0.2242], ["Ni", "8b", 0.1328, 0.3276, 0.7632], ["Ni", "8b", 0.1333, 0.0136, 0.2425], ["Ni", "8b", 0.1819, 0.1879, 0.5615], ["Ni", "8b", 0.1904, 0.4656, 0.4314], ["B", "4a", 0, 0.1637, 0.6658], ["B", "4a", 0, 0.487, 0.3378], ["B", "8b", 0.2058, 0.1918, 0.3771], ["B", "8b", 0.2136, 0.4625, 0.6125]], "relaxed_in": "r²SCAN", "starting_structure": "a calculated one from the Materials Project"}, "ground_state": {"method": "r²SCAN", "program": "our DFT code", "energy_above_hull_meV_per_atom": 0, "magnetic_order_without_4f_moments": "none"}, "notes_on_the_results": {"notes": ["The plasma frequency is 3.06 eV along a, 2.29 along b and 1.51 along c, with a root mean square of 2.37. On their own k-mesh, these sums have 0.47 states per eV and atom at the Fermi level.", "The resistivity times λ is 14.2 × 10⁻¹⁶ Ω m² along a, 20.3 along b and 43.4 along c, with a harmonic mean of 21.0."]}, "run_times": {"this_property": ["Our DFT code, r²SCAN single point with band energies, 5 runs (38 atoms, 144 k-points): from 39 s (bands at 52 k-points) to 4.2 min (bands at 276 k-points) on 16 vCPUs, summing to 13 min.", "BoltzTraP2, band interpolation and Boltzmann transport, 3 runs (38 atoms, 16 bands): from 7 s (52 irreducible k-points) to 10 s (276 irreducible k-points) on 4 vCPUs (AMD EPYC), summing to 24 s.", "Together these used 3.6 vCPU-hours."]}}